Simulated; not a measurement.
{"formula": "Ca3Ni2Sn4", "space_group": "C2/m", "property": "relaxed structure and formation energy", "method": {"name": "r²SCAN", "program": "dft", "known_error": "On alloys and other crystals with few anions or none in our tests, it missed measured formation enthalpies by 0.05 eV per atom and volumes by 1.5% on average. Its competing phases and elements may have used any of our builds. Put on one zero, their energies agreed within 0.13 meV per atom in nine of ten, but about one magnetic run in fifty ended in another state."}, "notes": ["The values with spin–orbit coupling rest on a further run, with no atom moved. All the others leave it out.", "The hull is built from a list of measured and predicted phases of these elements, in the same method. Most of those were relaxed by a learned potential and then loosely by DFT, which in a few left the potential's cell as it was.", "In our tests the cohesive energies of 22 transition metals missed by 0.4 eV per atom on average, and a compound carries its elements' errors in proportion.", "The states at the Fermi level are averaged over about 0.1 eV.", "A label such as Ca1 counts that element's sites, in the structure's order.", "The formation energy is relative to fcc Ca, ferromagnetic fcc Ni and grey Sn.", "Our list of phases has no other structure of this formula, so none was compared.", "r²SCAN puts grey tin, the reference for Sn, about 0.1 eV per atom too far below white tin, the metal (against the real difference in Mehl et al., arXiv:2010.07168). So a metal's formation energy can be about 0.1 eV too high for each Sn atom, as our fit to measured intermetallics also finds, with a wide scatter. That changes its energy above the hull only where elemental Sn is a competing phase."], "values": {"formation_energy_eV_per_atom": -0.544, "energy_above_hull_meV_per_atom": 20, "cohesive_energy_eV_per_atom": 3.72, "band_gap_eV": 0.0, "states_at_fermi_level_per_eV_per_atom": 0.48, "unenhanced_sommerfeld_coefficient_mJ_per_K2_per_mol_of_atoms": 1.14, "density_g_per_cm3": 5.52, "volume_Å3_per_atom": 23.8, "magnetic_order": "none", "formation_energy_with_spin_orbit_eV_per_atom": -0.544, "band_gap_with_spin_orbit_eV": 0.0, "states_at_fermi_level_with_spin_orbit_per_eV_per_atom": 0.49, "dimensions_of_bonding": 3, "is_polar": false, "nearest_neighbours_Å": {"Ni–Sn": 2.51, "Ca–Ni": 3.1, "Ca–Sn": 3.24}, "neighbours": {"Ca1": "8 Sn (4 at 3.24, 2 at 3.43 and 2 at 3.50 Å), 4 Ca at 4.01 Å and 4 Ni at 4.02 Å", "Ca2": "4 Ni (1 at 3.10, 2 at 3.29 and 1 at 3.31 Å), 8 Sn at 3.28 to 3.41 Å and 3 Ca (1 at 3.61 and 2 at 4.01 Å)", "Ni": "4 Sn (1 at 2.51, 2 at 2.52 and 1 at 2.60 Å), 4 Ca (1 at 3.10, 2 at 3.29 and 1 at 3.31 Å) and 2 Ni at 3.31 Å", "Sn1": "3 Ni (2 at 2.52 and 1 at 2.60 Å), 1 Sn at 3.21 Å and 6 Ca at 3.31 to 3.43 Å", "Sn2": "1 Ni at 2.51 Å, 2 Sn at 2.97 Å and 6 Ca at 3.24 to 3.50 Å"}, "lowest_mixture_of_other_formulas": [{"formula": "CaSn", "space_group": "Cmcm", "share_of_atoms": 0.622, "formation_energy_eV_per_atom": -0.75, "structure_is_from": "the Materials Project"}, {"formula": "Ni3Sn2", "space_group": "Pnma", "share_of_atoms": 0.222, "formation_energy_eV_per_atom": -0.215, "structure_is_from": "the Materials Project"}, {"formula": "CaNi4Sn2", "space_group": "I4/mcm", "share_of_atoms": 0.156, "formation_energy_eV_per_atom": -0.316, "structure_is_from": "the Materials Project"}], "energy_above_that_mixture_meV_per_atom": 20}, "structure": {"cell": {"a": 11.208, "b": 4.57, "c": 8.668, "beta": 105.23}, "sites": [["Ca", "2a", 0, 0, 0], ["Ca", "4i", 0.3832, 0, 0.3113], ["Ni", "4i", 0.313, 0, 0.6347], ["Sn", "4i", 0.1078, 0, 0.4091], ["Sn", "4i", 0.2882, 0, 0.9147]], "relaxed_in": "r²SCAN", "before_relaxation": {"source": "a calculated one from the Alexandria database", "space_group": "C2/m", "cell": {"a": 11.231, "b": 4.629, "c": 8.7, "beta": 104.96}, "sites": [["Ca", "2a", 0, 0, 0], ["Ca", "4i", 0.3832, 0, 0.3103], ["Ni", "4i", 0.3113, 0, 0.6289], ["Sn", "4i", 0.1046, 0, 0.4055], ["Sn", "4i", 0.2886, 0, 0.9129]]}}, "notes_on_the_results": {"notes": ["DFT reaches this structure both by itself and after a learned potential has taken the relaxation's first steps. No distortion of lower symmetry was looked for, except any that an order of spins or orbitals brings, so the crystal may be unstable against one.", "No lower state came from starting with parallel or opposed spins."]}, "run_times": {"relaxation_and_ground_state": ["The learned potential PET-OMat, first guess at the structure, which DFT may not use (9 atoms): 11 s on 4 vCPUs (AMD EPYC).", "r²SCAN single point, 4 runs (9 atoms): from 13 s (180 k-points, light settings) to 22 s (50 k-points, spin-polarised) on 4 vCPUs (AMD EPYC), summing to 63 s.", "r²SCAN single point, 9 runs: from 9 s (9 atoms, 180 k-points, spin-polarised, light settings) to 22 s (18 atoms, 90 k-points, spin-polarised, light settings) on 16 vCPUs (AMD EPYC), summing to 2.1 min.", "r²SCAN relaxation, 2 runs (9 atoms): 9 s (72 k-points, 4 steps) and 16 s (200 k-points, 7 steps) on 16 vCPUs (AMD EPYC).", "r²SCAN single point with band energies (9 atoms, 240 k-points, bands at 264 k-points): 18 s on 16 vCPUs (AMD EPYC).", "r²SCAN single point with density of states (9 atoms, 108 k-points, 864-point k-mesh for the density of states): 12 s on 16 vCPUs (AMD EPYC).", "r²SCAN+SOC single point with density of states (9 atoms, 108 k-points, 864-point k-mesh for the density of states): 59 s on 16 vCPUs (AMD EPYC).", "Together these used 68 vCPU-minutes."]}}